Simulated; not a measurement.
{"formula": "La2Y", "space_group": "P-3m1", "property": "Bader charges", "method": {"name": "r²SCAN, with Bader's analysis of the density", "program": "our DFT code", "known_error": "In our tests on over 100 crystals, our DFT code's and VASP's mean charges of an element differed by 0.01 e in the median, and by about 0.3 e at most, in perchlorates, where our DFT code's match a calculation with all the electrons."}, "notes": ["A Bader charge is not an oxidation state: in a salt it's usually smaller, and in an alloy it also counts how the atoms share the space.", "Our own script averages the atoms' charges, and gives any maximum of the density on a bond between two like atoms of a non-metal or metalloid to those atoms.", "The remaining notes are on the crystal's structure and ground state.", "r²SCAN can give a metal moments that are too large, or that the real one lacks, and can choose the wrong order."], "caution": "Some of these results are doubtful; see the notes after them.", "structure": {"cell": {"a": 3.752, "c": 9.085}, "sites": [["La", "2d", "1/3", "2/3", 0.331], ["Y", "1a", 0, 0, 0]], "relaxed_in": "r²SCAN", "starting_structure": "a calculated one from the Alexandria database"}, "values": {"mean_charges_e": null}, "ground_state": {"method": "r²SCAN", "program": "our DFT code", "energy_above_hull_meV_per_atom": 19, "magnetic_order": "ferromagnetic"}, "notes_on_the_results": {"notes": ["A run for this analysis departs from the ground state's: a moment differs by 0.83 μB. So one of the two isn't converged, or they are in different states. For that reason its figures, which follow, don't count as the crystal's values.", "Bader charges, in e, as each element's mean: La −0.01 and Y +0.04.", "The density has maxima away from the nuclei, whose 0.03 electrons per formula unit belong to no atom.", "The atoms' regions have mean volumes, in Å³, of: La 37.7 and Y 35.0."]}, "run_times": {"this_property": ["Our DFT code, r²SCAN single point with Bader charges, 2 runs (3 atoms, 1,944 k-points, spin-polarised): 1.7 to 1.9 min each on 4 vCPUs (Intel Xeon)."]}}